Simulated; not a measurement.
{"series": "Ions by the loss of F from SbFX, in the gas", "what_changes": "the ligand X", "about": "These values are gathered from the members' own records, and the series may have further members that aren't given here. A pair of members is compared in the methods that have both. The methods disagree on it if two put it in opposite orders, each by more than any stated margin, and it's otherwise too close to tell if one is within that margin. Signs are counted likewise. A percentage is null where the mean size is within the margin. Agreement between methods doesn't show that they're right.", "quantities": [{"quantity": "the threshold at 0 K of dissociative attachment, with the electron on what is lost, in eV", "methods_and_checks": ["A threshold is the least energy that an electron has to bring for the parts at rest, with no barrier or resonance calculated, and a negative one means that the step gives out energy. Single points in PySCF, in a triple-zeta basis with diffuse functions (quadruple zeta for CCSD(T)), on ωB97X-D3(BJ) structures, with a shared spin–orbit shift and, unless the value is vertical, zero-point energy. A member may never have been made. Each ion has the lowest form that any start reached. Other isomers weren't searched for, and may lie lower. Thresholds of attachment aren't checked against measurements."], "members": [{"member": "e⁻ + SbHF → SbH + F⁻ (X = H)", "ωB97M-V": 0.87, "PBE0-D3(BJ)": 0.88, "r²SCAN-D4": 0.92, "B2GP-PLYP-D3(BJ)": 0.82, "CCSD(T)": 0.85}, {"member": "e⁻ + SbF2 → SbF + F⁻ (X = F)", "ωB97M-V": 1.17, "PBE0-D3(BJ)": 1.18, "r²SCAN-D4": 1.25, "B2GP-PLYP-D3(BJ)": 1.12, "CCSD(T)": 1.16}, {"member": "e⁻ + SbFCl → SbCl + F⁻ (X = Cl)", "ωB97M-V": 1.02, "PBE0-D3(BJ)": 1.03, "r²SCAN-D4": 1.1, "B2GP-PLYP-D3(BJ)": 0.97, "CCSD(T)": 1.01}, {"member": "e⁻ + SbFBr → SbBr + F⁻ (X = Br)", "ωB97M-V": 0.97, "PBE0-D3(BJ)": 0.99, "r²SCAN-D4": 1.06, "B2GP-PLYP-D3(BJ)": 0.92, "CCSD(T)": 0.96}], "agreement": {"margin": 0.05, "all methods": {"on_each_member's_sign": {"agree": 4, "disagree": 0}, "on_each_pair's_order": {"agree": 5, "disagree": 0, "too_close_to_tell": 1}}, "PBE0-D3(BJ) against ωB97M-V": {"on_each_member's_sign": {"agree": 4, "disagree": 0}, "on_each_pair's_order": {"agree": 5, "disagree": 0, "too_close_to_tell": 1}, "mean_difference": 0.0125, "mean_absolute_difference_as_percent_of_the_mean_size": 1.2, "mean_absolute_difference_in_changes_between_members_as_percent_of_their_mean_size": 3.2}, "r²SCAN-D4 against ωB97M-V": {"on_each_member's_sign": {"agree": 4, "disagree": 0}, "on_each_pair's_order": {"agree": 5, "disagree": 0, "too_close_to_tell": 1}, "mean_difference": 0.075, "mean_absolute_difference_as_percent_of_the_mean_size": 7.4, "mean_absolute_difference_in_changes_between_members_as_percent_of_their_mean_size": 12.6}, "B2GP-PLYP-D3(BJ) against ωB97M-V": {"on_each_member's_sign": {"agree": 4, "disagree": 0}, "on_each_pair's_order": {"agree": 5, "disagree": 0, "too_close_to_tell": 1}, "mean_difference": -0.05, "mean_absolute_difference_as_percent_of_the_mean_size": 5.0, "mean_absolute_difference_in_changes_between_members_as_percent_of_their_mean_size": 0.0}, "CCSD(T) against ωB97M-V": {"on_each_member's_sign": {"agree": 4, "disagree": 0}, "on_each_pair's_order": {"agree": 5, "disagree": 0, "too_close_to_tell": 1}, "mean_difference": -0.0125, "mean_absolute_difference_as_percent_of_the_mean_size": 1.2, "mean_absolute_difference_in_changes_between_members_as_percent_of_their_mean_size": 3.2}}}, {"quantity": "the threshold at 0 K of dissociative ionisation, in eV", "methods_and_checks": ["A threshold is the least energy that an electron has to bring for the parts at rest, with no barrier or resonance calculated, and a negative one means that the step gives out energy. Single points in PySCF, in a triple-zeta basis with diffuse functions (quadruple zeta for CCSD(T)), on ωB97X-D3(BJ) structures, with a shared spin–orbit shift and, unless the value is vertical, zero-point energy. A member may never have been made. Each ion has the lowest form that any start reached. Other isomers weren't searched for, and may lie lower. The check that follows covers only the members that are marked as within it. On 16 measured thresholds of dissociative ionisation (of halomethanes, three hydrides and three carbonyls), ωB97M-V is off by a mean of 0.25 eV (2.1%), which passes the limit of 3% that was set beforehand, as do its trends."], "members": [{"member": "e⁻ + SbHF → SbH⁺ + F + 2 e⁻ (X = H)", "ωB97M-V": 12.79, "PBE0-D3(BJ)": 12.81, "r²SCAN-D4": 13.06, "B2GP-PLYP-D3(BJ)": 12.76, "CCSD(T)": 12.82}, {"member": "e⁻ + SbF2 → SbF⁺ + F + 2 e⁻ (X = F)", "ωB97M-V": 13.07, "PBE0-D3(BJ)": 13.07, "r²SCAN-D4": 13.27, "B2GP-PLYP-D3(BJ)": 13.05, "CCSD(T)": 13.11}, {"member": "e⁻ + SbFCl → SbCl⁺ + F + 2 e⁻ (X = Cl)", "ωB97M-V": 12.71, "PBE0-D3(BJ)": 12.67, "r²SCAN-D4": 12.86, "B2GP-PLYP-D3(BJ)": 12.67, "CCSD(T)": 12.73}, {"member": "e⁻ + SbFBr → SbBr⁺ + F + 2 e⁻ (X = Br)", "ωB97M-V": 12.53, "PBE0-D3(BJ)": 12.46, "r²SCAN-D4": 12.65, "B2GP-PLYP-D3(BJ)": 12.46, "CCSD(T)": 12.54}], "agreement": {"margin": 0.05, "all methods": {"on_each_member's_sign": {"agree": 4, "disagree": 0}, "on_each_pair's_order": {"agree": 6, "disagree": 0}}, "PBE0-D3(BJ) against ωB97M-V": {"on_each_member's_sign": {"agree": 4, "disagree": 0}, "on_each_pair's_order": {"agree": 6, "disagree": 0}, "mean_difference": -0.0225, "mean_absolute_difference_as_percent_of_the_mean_size": 0.3, "mean_absolute_difference_in_changes_between_members_as_percent_of_their_mean_size": 18.2}, "r²SCAN-D4 against ωB97M-V": {"on_each_member's_sign": {"agree": 4, "disagree": 0}, "on_each_pair's_order": {"agree": 6, "disagree": 0}, "mean_difference": 0.185, "mean_absolute_difference_as_percent_of_the_mean_size": 1.4, "mean_absolute_difference_in_changes_between_members_as_percent_of_their_mean_size": 29.4}, "B2GP-PLYP-D3(BJ) against ωB97M-V": {"on_each_member's_sign": {"agree": 4, "disagree": 0}, "on_each_pair's_order": {"agree": 6, "disagree": 0}, "mean_difference": -0.04, "mean_absolute_difference_as_percent_of_the_mean_size": 0.3, "mean_absolute_difference_in_changes_between_members_as_percent_of_their_mean_size": 9.4}, "CCSD(T) against ωB97M-V": {"on_each_member's_sign": {"agree": 4, "disagree": 0}, "on_each_pair's_order": {"agree": 6, "disagree": 0}, "mean_difference": 0.025, "mean_absolute_difference_as_percent_of_the_mean_size": 0.2, "mean_absolute_difference_in_changes_between_members_as_percent_of_their_mean_size": 5.9}}}, {"quantity": "the threshold at 0 K of dissociative attachment, with the electron on what remains, in eV", "methods_and_checks": ["A threshold is the least energy that an electron has to bring for the parts at rest, with no barrier or resonance calculated, and a negative one means that the step gives out energy. Single points in PySCF, in a triple-zeta basis with diffuse functions (quadruple zeta for CCSD(T)), on ωB97X-D3(BJ) structures, with a shared spin–orbit shift and, unless the value is vertical, zero-point energy. A member may never have been made. Each ion has the lowest form that any start reached. Other isomers weren't searched for, and may lie lower. Thresholds of attachment aren't checked against measurements."], "members": [{"member": "e⁻ + SbHF → SbH⁻ + F (X = H)", "ωB97M-V": 2.95, "PBE0-D3(BJ)": 2.86, "r²SCAN-D4": 2.98, "B2GP-PLYP-D3(BJ)": 3.01, "CCSD(T)": 2.97}, {"member": "e⁻ + SbF2 → SbF⁻ + F (X = F)", "ωB97M-V": 3.19, "PBE0-D3(BJ)": 3.13, "r²SCAN-D4": 3.3, "B2GP-PLYP-D3(BJ)": 3.25, "CCSD(T)": 3.24}, {"member": "e⁻ + SbFCl → SbCl⁻ + F (X = Cl)", "ωB97M-V": 2.8, "PBE0-D3(BJ)": 2.76, "r²SCAN-D4": 2.93, "B2GP-PLYP-D3(BJ)": 2.85, "CCSD(T)": 2.84}, {"member": "e⁻ + SbFBr → SbBr⁻ + F (X = Br)", "ωB97M-V": 2.69, "PBE0-D3(BJ)": 2.66, "r²SCAN-D4": 2.83, "B2GP-PLYP-D3(BJ)": 2.75, "CCSD(T)": 2.72}], "agreement": {"margin": 0.05, "all methods": {"on_each_member's_sign": {"agree": 4, "disagree": 0}, "on_each_pair's_order": {"agree": 5, "disagree": 0, "too_close_to_tell": 1}}, "PBE0-D3(BJ) against ωB97M-V": {"on_each_member's_sign": {"agree": 4, "disagree": 0}, "on_each_pair's_order": {"agree": 6, "disagree": 0}, "mean_difference": -0.055, "mean_absolute_difference_as_percent_of_the_mean_size": 1.9, "mean_absolute_difference_in_changes_between_members_as_percent_of_their_mean_size": 12.1}, "r²SCAN-D4 against ωB97M-V": {"on_each_member's_sign": {"agree": 4, "disagree": 0}, "on_each_pair's_order": {"agree": 5, "disagree": 0, "too_close_to_tell": 1}, "mean_difference": 0.103, "mean_absolute_difference_as_percent_of_the_mean_size": 3.5, "mean_absolute_difference_in_changes_between_members_as_percent_of_their_mean_size": 21.2}, "B2GP-PLYP-D3(BJ) against ωB97M-V": {"on_each_member's_sign": {"agree": 4, "disagree": 0}, "on_each_pair's_order": {"agree": 6, "disagree": 0}, "mean_difference": 0.0575, "mean_absolute_difference_as_percent_of_the_mean_size": 2.0, "mean_absolute_difference_in_changes_between_members_as_percent_of_their_mean_size": 1.8}, "CCSD(T) against ωB97M-V": {"on_each_member's_sign": {"agree": 4, "disagree": 0}, "on_each_pair's_order": {"agree": 6, "disagree": 0}, "mean_difference": 0.035, "mean_absolute_difference_as_percent_of_the_mean_size": 1.2, "mean_absolute_difference_in_changes_between_members_as_percent_of_their_mean_size": 6.1}}}]}